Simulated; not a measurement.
{"formula": "Hf2ZrNi4As4", "space_group": "Pm", "property": "band gap", "method": {"name": "HSE06, without phonons or spin–orbit coupling, but for the values that name the coupling", "program": "dft", "known_error": "In our tests HSE06 closed several narrow gaps, of up to 0.3 eV, and an optical one of 0.75 eV. A zero can also be false where the real crystal has a lower symmetry."}, "values": {"band_gap_eV": 0.0, "band_gap_with_spin_orbit_eV": 0.0}, "structure": {"cell": {"a": 6.393, "b": 3.802, "c": 7.194, "beta": 90.16}, "sites": [["Hf", "1a", 0, 0, 0], ["Hf", "1a", 0.4906, 0, 0.866], ["Zr", "1b", 0.5421, 0.5, 0.4871], ["Ni", "1a", 0.4012, 0, 0.2367], ["Ni", "1a", 0.8774, 0, 0.6225], ["Ni", "1b", 0.1702, 0.5, 0.7397], ["Ni", "1b", 0.6572, 0.5, 0.1162], ["As", "1a", 0.2437, 0, 0.5487], ["As", "1a", 0.7843, 0, 0.3033], ["As", "1b", 0.2775, 0.5, 0.0773], ["As", "1b", 0.788, 0.5, 0.8011]], "relaxed_in": "r²SCAN", "starting_structure": "a calculated one from the Open Quantum Materials Database"}, "ground_state": {"method": "r²SCAN", "program": "dft", "energy_above_hull_meV_per_atom": 21, "band_gap_eV": 0.0, "band_gap_with_spin_orbit_eV": 0.0, "magnetic_order": "none"}, "notes_on_the_results": {"notes": ["The valence and conduction bands overlap, by at least 0.38 eV.", "When HSE06 is made self-consistent with spin–orbit coupling, any gap is still under 0.05 eV."]}, "run_times": {"this_property": ["HSE06 single point with band energies (11 atoms, 105 k-points, bands at 17 k-points): 42 s on 16 vCPUs (AMD EPYC).", "HSE06+SOC single point with band energies (11 atoms, 105 k-points, bands at 5 k-points): 6.1 min on 32 vCPUs (AMD EPYC).", "Together these used 3.5 vCPU-hours."]}}